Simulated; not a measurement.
{"formula": "CoSe", "space_group": "P-3m1", "property": "refractive index and optical absorption", "method": {"name": "r²SCAN+rVV10 by independent particles, moved to HSE06's gap, without excitons, local fields, phonons or spin–orbit coupling", "program": "dft", "known_error": "We have no test on magnets, and in our tests on 54 other crystals with direct gaps over 1.2 eV, it missed the refractive index measured below the gap by 3% on average."}, "notes": ["HSE06 can open a false gap in a magnetic chalcogenide, pnictide or intermetallic compound of V, Cr, Fe, Co or Ni that is really a metal, or make a real gap far too wide: in one of our tests three times the measured one.", "The onsets share the error of HSE06's gap. In our tests on 44 magnetic insulators of 3d metals, HSE06 missed the measured gap, mostly an edge of absorption, by 0.7 eV on average, and was usually too wide.", "The remaining notes are on the crystal's structure and ground state.", "r²SCAN's large moments can open a gap in a chalcogenide or pnictide of Fe, Co or Ni that is really a metal, as FeSe is, though a real gap may also be over twice as wide.", "r²SCAN+rVV10 can choose the wrong magnetic order, or give one to a crystal that really has none.", "r²SCAN puts the magnetic metals Cr, Fe and Co too low in energy beside many of their compounds, so this crystal's energy above the hull may be too high."], "caution": "Some of these results are doubtful; see the notes after them.", "structure": {"cell": {"a": 3.86, "c": 6.422}, "sites": [["Co", "2d", "1/3", "2/3", 0.1248], ["Se", "2d", "1/3", "2/3", 0.7489]], "relaxed_in": "r²SCAN+rVV10", "starting_structure": "a calculated one from the Alexandria database"}, "values": {"refractive_index_at_long_wavelengths": 3.17, "electronic_permittivity": 10.1, "refractive_index_at_589_nm": 4.58, "refractive_index_at_589_nm_by_polarisation": {"across c": 5.1, "along c": 3.3}, "birefringence_at_long_wavelengths": 0.694, "birefringence_at_589_nm": 2.095, "abbe_number": null, "onset_of_direct_absorption_at_1_per_μm_eV": 2.05, "onset_above_band_gap_eV": 0.06, "onset_of_direct_absorption_at_10_per_μm_eV": 2.16, "direct_absorption_at_589_nm_per_μm": 3.1, "efficiency_of_an_ideal_solar_cell_0.5_μm_thick_by_direct_absorption_percent": 21.4}, "ground_state": {"method": "r²SCAN+rVV10", "program": "dft", "energy_above_hull_meV_per_atom": 100, "magnetic_order": "antiferromagnetic", "kind_of_order_is_decided_in_this_method": false}, "notes_on_the_results": {"notes": ["Every transition is moved up by 1.58 eV, which makes the least direct gap 1.99 eV, as in HSE06. That is also its band gap.", "The transition across r²SCAN+rVV10's least direct gap is forbidden or nearly so: its Kane energy 2|p|²/m is under 0.01 eV. No transition at that point up to 3.0 eV higher has a mean Kane energy of 1 eV.", "Some polarisation reaches 1 per μm at 2.01 eV, and at 2.15 eV all of them do, a spread of 0.14 eV. By axis, it is first reached at 2.04 eV across c and 2.14 eV along c.", "Up to 9 eV, the mean ε₂, smoothed by 0.1 eV, has peaks of 18 at 2.5 eV and 5.4 at 8.1 eV.", "Light of 589 nm lies above the direct gap, so the index there is the real part of a complex one, which we haven't tested and which can change fast with the wavelength. The mean index doesn't rise from 656 nm to 486, where it is 3.92 and 3.83, so it has no Abbe number.", "Sunlight (AM1.5G) offers 14.8 mA/cm² above the band gap of 1.99 eV, of which a film 500 nm thick on a mirror, with no reflection at its front, absorbs 13.8. With only the radiative loss of a perfect absorber with that gap, a film's efficiency would be 21.4%. That is as uncertain as the absorption near the edge.", "The shift exceeds the gap that it corrects, so the strength of the absorption near the edge is uncertain. Where that absorption is strong, the index is uncertain too, even at long wavelengths. In a magnet one shift for all transitions is crude, and those within an ion's own shell, which colour many such crystals, are missing. Its magnetic order, with its orbitals, has less symmetry than the given structure, and so adds to any difference between polarisations. Domains, or warmth, would average that part out. Local fields would lower the index and the absorption most for light polarised perpendicular to its layers. In our tests on four layered semiconductors, that index less the one within the layers was 0.2 to 0.6 too high, so a large birefringence may be half the real one, and a small one many times too small or of the wrong sign.", "The order of its spins splits polarisations that the given structure makes alike, so the spread of the onsets is unsure, and the birefringence may owe something to that order.", "The remaining notes are on the crystal's structure and ground state.", "Another structure of this formula, one built by analogy with a form of MnSe, in space group F-43m, lies 67 meV per atom below the crystal.", "Another structure of this formula, one from the Materials Project in space group P6_3/mmc, lies 33 meV per atom below the crystal.", "The magnetic order is undecided, since the states that were compared may fill their orbitals differently.", "In its magnetic order, a distortion strains the crystal by up to 0.3% and shifts atoms by up to 0.07 Å, which is averaged out in the structure that is given."]}, "run_times": {"this_property": ["HSE06 single point with band energies (16 atoms, 24 k-points, bands at 6 k-points, spin-polarised): 2.0 min on 16 vCPUs (Intel Xeon).", "r²SCAN+rVV10 single point with independent-particle optics (16 atoms, 1,152 k-points, 236 bands, k·p interpolation between the k-points, spin-polarised): 7.8 min on 32 vCPUs (Intel Xeon).", "r²SCAN+rVV10 single point with independent-particle optics (16 atoms, 1,152 k-points, 1 k-point for the optics, 60 empty bands, spin-polarised): 18 min on 16 vCPUs (Intel Xeon).", "Together these used 9.6 vCPU-hours."]}}